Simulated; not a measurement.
{"formula": "SrNi2In9", "space_group": "P6/mmm", "property": "orbital make-up of the electronic states", "method": {"name": "r²SCAN, with Löwdin's projections of the states", "program": "our DFT code", "known_error": "In our tests on 61 crystals, our DFT code and VASP agreed within 0.05 eV on a centre and 1 point on a share nine times in ten, but another choice of orbitals often changes a share by 10 to 60% of itself, and typically moves a centre by 0.1 eV, or by 0.3 for an early metal's d and 0.7 for a metal's p."}, "notes": ["Our DFT code projects the states on free atoms' orbitals, made orthogonal by Löwdin's method, and our own script averages over energy, so counts and shares are approximate.", "A shell's centre is the mean energy of the middle 80% of its filled states, over all its element's atoms, and its marks are the means around their 10% and 90% points. Its count includes its share of the bonds, so a formally empty shell has one too.", "Energies are from the Fermi level, and states are counted down to −12 eV, or −17 for In 5s and In 5p. A shell may have gaps between its marks, so its centre is a mean and needn't be a level. Weight in a distant band can pull a mark far out, and the centre too.", "Densities of states are of both spins, and are converged to about 5%, except beside narrow peaks and in dips. Those at the Fermi level are averaged over about 0.1 eV, so beside a steep edge they take in its tail.", "The rest of the states lies in shells that aren't named, such as most elements' outer s, or in no orbital, as between the atoms. Most metals' empty p shells aren't projected on, so their neighbours' counts and shares take in part of that weight.", "The empty d shell of Sr is projected on for the shares, and not for the counts.", "The d shell of Sr is wide enough to take in part of the neighbours' states, so its weight at the Fermi level can be too high.", "These states are calculated without spin–orbit coupling, which would split In 5p."], "values": {"filled_shells": {"Ni 3d": {"electrons_per_atom": 8.9, "centre_eV": -2.24, "lower_mark_eV": -3.2, "upper_mark_eV": -1.3}, "In 5s": {"electrons_per_atom": 1.2, "centre_eV": -5.7, "lower_mark_eV": -9.3, "upper_mark_eV": -1.8}, "In 5p": {"electrons_per_atom": 2.1, "centre_eV": -3.69, "lower_mark_eV": -8.1, "upper_mark_eV": -1.0}}, "states_at_the_fermi_level_per_eV_per_atom": 0.41, "mean_states_per_eV_per_atom_in_ranges_from_the_fermi_level": {"−1.5 to 0 eV": 0.38, "−0.3 to 0 eV": 0.32, "0 to 0.3 eV": 0.46, "0 to 1.5 eV": 0.48}, "shares_at_the_fermi_level_percent": {"In 5p": 40, "In 5s": 26, "Ni 3d": 22, "Sr 4d": 7, "the rest": 5}, "states_at_the_fermi_level_per_eV_per_atom_of_its_element": {"Sr 4d": 0.33, "Ni 3d": 0.52, "In 5s": 0.14, "In 5p": 0.22}}, "structure": {"cell": {"a": 8.739, "c": 4.293}, "sites": [["Sr", "1a", 0, 0, 0], ["Ni", "2c", "1/3", "2/3", 0], ["In", "3f", 0.5, 0, 0], ["In", "6m", 0.2074, 0.4148, 0.5]], "relaxed_in": "r²SCAN", "starting_structure": "a calculated one from the Alexandria database"}, "ground_state": {"method": "r²SCAN", "program": "our DFT code", "energy_above_hull_meV_per_atom": 46, "magnetic_order": "none"}, "notes_on_the_results": {"notes": ["Within 1.5 eV of the Fermi level the density of states, per eV and atom and averaged over about 0.1 eV, is highest (0.74) at the lower end of that range. Within 1.5 eV of the Fermi level it is lowest (0.21) at −0.70 eV."]}, "run_times": {"this_property": ["Our DFT code, r²SCAN single point with density of states, 2 runs (12 atoms, 200 k-points, 1,215-point k-mesh for the density of states): 16 to 21 s each on 16 vCPUs (AMD EPYC).", "Of these, the runs added for the analysis of the shells (methods run: r²SCAN) used 5.6 vCPU-minutes.", "Of these, the runs added for the analysis of the Fermi level (methods run: r²SCAN) used 4.3 vCPU-minutes.", "A calculation may also rest on runs that weren't added for it."]}}